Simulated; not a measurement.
{"formula": "V12Sn3Sb", "space_group": "Pmmm", "property": "relaxed structure and formation energy", "method": {"name": "r²SCAN", "program": "dft", "known_error": "On magnetic metals in our tests, it missed measured formation enthalpies by 0.08 eV per atom and volumes by 2% on average. Its competing phases and elements may have used any of our builds. Put on one zero, their energies agreed within 0.13 meV per atom in nine of ten, but about one magnetic run in fifty ended in another state."}, "notes": ["A learned potential took the relaxation's first steps, and DFT finished it. No distortion of lower symmetry was looked for, except any that an order of spins or orbitals brings, so the crystal may be unstable against one.", "The values with spin–orbit coupling rest on a further run, with no atom moved and the spins started along c. All the others leave it out.", "The hull is built from a list of measured and predicted phases of these elements, in the same method. Most of those were relaxed by a learned potential and then loosely by DFT, which in a few left the potential's cell as it was.", "In our tests the cohesive energies of 22 transition metals missed by 0.4 eV per atom on average, and a compound carries its elements' errors in proportion.", "The states at the Fermi level are averaged over about 0.1 eV.", "A label such as V1 counts that element's sites, in the structure's order.", "The formation energy is relative to bcc V, grey Sn and rhombohedral Sb.", "Our list of phases has no other structure of this formula, so none was compared.", "r²SCAN puts grey tin, the reference for Sn, about 0.1 eV per atom too far below white tin, the metal (against the real difference in Mehl et al., arXiv:2010.07168). So a metal's formation energy can be about 0.1 eV too high for each Sn atom, as our fit to measured intermetallics also finds, with a wide scatter. That changes its energy above the hull only where elemental Sn is a competing phase.", "r²SCAN can give a metal moments that are too large, or that the real one lacks, and can choose the wrong order."], "caution": "Some of these results are doubtful; see the notes after them.", "structure": {"cell": {"a": 4.971, "b": 4.98, "c": 9.972}, "sites": [["V", "2m", 0, 0.2481, 0], ["V", "2n", 0, 0.2538, 0.5], ["V", "2s", 0.5, 0, 0.1245], ["V", "2s", 0.5, 0, 0.3768], ["V", "4x", 0.2502, 0.5, 0.2534], ["Sn", "1f", 0.5, 0.5, 0], ["Sn", "2q", 0, 0, 0.2522], ["Sb", "1h", 0.5, 0.5, 0.5]], "relaxed_in": "r²SCAN", "before_relaxation": {"source": "a calculated one, made by putting other elements into a structure from the Materials Project or the Crystallography Open Database and relaxing it with the learned potential PET-OMat", "space_group": "Pmmm", "cell": {"a": 4.951, "b": 4.959, "c": 9.916}, "sites": [["V", "2m", 0, 0.249, 0], ["V", "2n", 0, 0.2525, 0.5], ["V", "2s", 0.5, 0, 0.1243], ["V", "2s", 0.5, 0, 0.3763], ["V", "4x", 0.2513, 0.5, 0.2511], ["Sn", "1f", 0.5, 0.5, 0], ["Sn", "2q", 0, 0, 0.2505], ["Sb", "1h", 0.5, 0.5, 0.5]]}}, "values": {"formation_energy_eV_per_atom": -0.164, "energy_above_hull_meV_per_atom": 16, "cohesive_energy_eV_per_atom": 4.44, "band_gap_eV": 0.0, "states_at_fermi_level_per_eV_per_atom": 0.61, "unenhanced_sommerfeld_coefficient_mJ_per_K2_per_mol_of_atoms": 1.44, "density_g_per_cm3": 7.33, "volume_Å3_per_atom": 15.43, "magnetic_order": "antiferromagnetic", "kind_of_order_is_decided_in_this_method": true, "net_moment_μB_per_formula_unit": 0.0, "formation_energy_with_spin_orbit_eV_per_atom": -0.163, "band_gap_with_spin_orbit_eV": 0.0, "states_at_fermi_level_with_spin_orbit_per_eV_per_atom": 0.61, "dimensions_of_bonding": 3, "is_polar": false, "nearest_neighbours_Å": {"V–V": 2.45, "V–Sb": 2.76, "V–Sn": 2.78}, "neighbours": {"V1 and V3": "10 V (2 at 2.47 to 2.52 and 8 at 3.04 to 3.08 Å) and 4 Sn at 2.78 to 2.80 Å", "V2 and V4": "10 V (2 at 2.45 to 2.53 and 8 at 3.02 to 3.05 Å), 2 Sb at 2.77 to 2.78 Å and 2 Sn at 2.78 Å", "V5": "10 V (2 at 2.48 to 2.49 and 8 at 3.02 to 3.08 Å), 1 Sb at 2.76 Å and 3 Sn (2 at 2.78 and 1 at 2.82 Å)", "Sn1 and Sn2": "12 V at 2.78 to 2.82 Å [icosahedron]", "Sb": "12 V (4 at 2.76, 4 at 2.77 and 4 at 2.78 Å) [icosahedron]"}, "lowest_mixture_of_other_formulas": [{"formula": "V3Sn", "space_group": "Pm-3n", "share_of_atoms": 0.75, "formation_energy_eV_per_atom": -0.147, "structure_is_from": "the Materials Project"}, {"formula": "V3Sb", "space_group": "Pm-3n", "share_of_atoms": 0.25, "formation_energy_eV_per_atom": -0.278, "structure_is_from": "the Materials Project"}], "energy_above_that_mixture_meV_per_atom": 16}, "notes_on_the_results": {"notes": ["The relaxed crystal is itself among the listed phases, one from Alexandria.", "In its magnetic order, a distortion shifts atoms by up to 0.05 Å, which is averaged out in the structure that is given."]}, "run_times": {"relaxation_and_ground_state": ["The learned potential PET-OMat, first guess at the structure, which DFT may not use (16 atoms): 8 s on 4 vCPUs (AMD EPYC).", "r²SCAN single point, 18 runs: from 10 s (16 atoms, 128 k-points, light settings) to 3.3 min (32 atoms, 72 k-points, spin-polarised, light settings) on 4 vCPUs, summing to 18 min.", "r²SCAN single point, 14 runs (spin-polarised): from 20 s (32 atoms, 72 k-points, light settings) to 2.5 min (16 atoms, 360 k-points) on 16 vCPUs, summing to 15 min.", "r²SCAN single point (32 atoms, 72 k-points, spin-polarised, light settings): 4 s on one H100 GPU.", "r²SCAN relaxation, 2 runs (16 atoms, 180 k-points, 5 steps): 41 to 45 s each on 4 vCPUs (Intel Xeon).", "r²SCAN relaxation, 2 runs (spin-polarised): 3.9 min (32 atoms, 90 k-points, 6 steps) and 5.0 min (16 atoms, 180 k-points, 11 steps) on 16 vCPUs (AMD EPYC).", "r²SCAN single point, 11 runs (spin-polarised, light settings): from 50 s (32 atoms, 72 k-points) to 13 min (32 atoms, 64 k-points) on 16 vCPUs, summing to 59 min.", "r²SCAN single point, 3 runs (spin-polarised): from 4.2 min (16 atoms, 48 k-points) to 12 min (32 atoms, 64 k-points, light settings) on 4 vCPUs, summing to 21 min.", "r²SCAN single point (32 atoms, 64 k-points, spin-polarised, light settings): 23 s on one H100 GPU.", "r²SCAN single point with band energies (16 atoms, 360 k-points, bands at 478 k-points, spin-polarised): 4.2 min on 16 vCPUs (AMD EPYC).", "r²SCAN single point with density of states (16 atoms, 64 k-points, 512-point k-mesh for the density of states, spin-polarised): 5 s on one H100 GPU.", "r²SCAN+SOC single point with density of states (16 atoms, 64 k-points, 512-point k-mesh for the density of states): 23 min on 16 vCPUs (AMD EPYC).", "Together these used 32 vCPU-hours and 31 s of an H100."]}}